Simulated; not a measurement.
{"formula": "BaSrPdAg", "space_group": "Amm2", "property": "phonon-limited electrical resistivity", "method": {"name": "Harmonic phonons and their coupling to the electrons by linear response in r²SCAN, without spin–orbit coupling, and then the Boltzmann equation, whose result our own script scales to the converged plasma energy", "program": "dft", "known_error": "In our tests it gave 0.35 to 1.6 times the measured resistivities of 37 compounds, and typically 0.85 times."}, "notes": ["Ba and Sr are ordered here on sites with like surroundings, over which a real sample may mix them at random. The resistivity is the ordered model's. Scattering by disorder is left out, and can far outweigh the phonons', so the disordered alloy's may be many times higher.", "The mesh of phonons stands for a supercell 12 Å wide. The electrons' smearing of 0.4 eV, with which the phonons were calculated, can hide a weak charge-density wave. For the sums over the Fermi surface, the phonons and their coupling were interpolated onto a much denser mesh.", "The resistivity that is given without an axis is the inverse of the conductivity's mean over directions, the mean free path is a mean too, and the plasma energy a root mean square.", "In our tests on 20 superconductors, λ in r²SCAN was typically 1.5 times the value inferred from experiment."], "caution": "Some of these results are doubtful; see the notes after them.", "values": {"resistivity_300K_microohm_cm": 19, "resistivity_by_axis_300K_microohm_cm": {"a": 15, "b": 20, "c": 24}, "resistivity_rise_300K_percent_per_K": 0.34, "resistivity_77K_microohm_cm": 4.2, "resistivity_of_8nm_wire_along_best_of_three_axes_300K_microohm_cm": 29, "current_weighted_mean_free_path_300K_nm": 13, "drude_lifetime_300K_fs": 21, "electronic_thermal_conductivity_by_wiedemann_franz_300K_W_per_m_K": 39, "plasma_energy_eV": 3.5, "plasma_energy_by_axis_eV": {"a": 4.0, "b": 3.5, "c": 3.1}, "root_mean_square_fermi_speed_1e6_m_per_s": 0.58, "states_of_both_spins_at_fermi_level_per_eV_per_atom": 0.44, "electron_phonon_coupling_lambda": 0.19, "transport_electron_phonon_coupling": 0.2, "phonon_energy_below_which_half_of_the_transport_coupling_lies_meV": 7.9, "phonon_energy_below_which_half_of_the_resistivity_at_77K_lies_meV": 7.7}, "structure": {"cell": {"a": 4.755, "b": 4.447, "c": 11.843}, "sites": [["Ba", "2a", 0, 0, 0], ["Sr", "2b", 0.5, 0, 0.2782], ["Pd", "2a", 0, 0, 0.7137], ["Ag", "2b", 0.5, 0, 0.5784]], "relaxed_in": "r²SCAN", "starting_structure": "a calculated one from the Alexandria database"}, "ground_state": {"method": "r²SCAN", "program": "dft", "energy_above_hull_meV_per_atom": 16, "magnetic_order": "none"}, "notes_on_the_results": {"notes": ["In μΩ cm, the resistivity is 1207 times the transport coupling, λ_tr, over the square of the plasma energy in eV, times 0.99 for how fully 300 K excites the phonons, and times 1.00 for the rest: the current favours the states that scatter least, and the bands change within kT of the Fermi level. The rise with temperature and the value at 77 K are by Ziman's formula, which at 77 K lay 10 to 80% above the full Boltzmann equation in our tests.", "The wire is a square one along a, the best of three directions at right angles, whose walls scatter every electron diffusely. Wires in other directions may differ: in our two tests on cubic metals, they gave up to 7% more in NiAl, and about twice as much in ReO₃.", "The mean free path isn't scaled to the converged plasma energy, and its convergence with the mesh for the Fermi surface wasn't checked. With an eighth of the points on the mesh for the Fermi surface, the resistivity comes out within 1%, and the wire's differs by under 1%. The full mesh's density of states is within 3% of the converged one. The phonons' own mesh wasn't refined. The phonons were calculated directly at none of the wavevectors that would double the primitive cell, so an instability there could be missed."]}, "run_times": {"this_property": ["r²SCAN single point (4 atoms, 72 k-points): 7 s on 4 vCPUs (Intel Xeon).", "r²SCAN relaxation (4 atoms, 320 k-points, 4 steps): 33 s on 4 vCPUs (Intel Xeon).", "r²SCAN relaxation (4 atoms, 1,728 k-points, 4 steps): 24 s on 16 vCPUs (Intel Xeon).", "r²SCAN DFPT electron–phonon coupling with its ground state, Boltzmann resistivity and Eliashberg equations (4 atoms, 405 k-points, 15-point q-mesh, 7,680-point fine k- and q-mesh): 10 min on 60 vCPUs (Intel Xeon).", "Together these used 10 vCPU-hours."]}}